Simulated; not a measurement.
{"subject": "Diffusion of Nb along the coincidence interface of Rh(111) with O-terminated α-quartz SiO2(0001)", "series": ["Solutes and the host's own atoms diffusing along the coincidence interface of Rh(111) with O-terminated α-quartz SiO2(0001), in which the moving element changes", "Diffusion of Nb along interfaces of Rh (fcc), in which the liner or cap changes"], "method": "Plane-wave PAW r²SCAN, at a cutoff of 540 eV, with no spin–orbit coupling, zero-point energy, tunnelling or entropy. The periodic cell has 160 sites and one defect, 9.7 Å from its images. Its size is fixed, as are the atoms at its second interface, 14.8 Å away through the Rh and 11.1 Å on the other side. The perfect crystal's cell has 108 sites, and meshes that are about as dense. A learned potential proposed the defect's forms and the hops between them, some of several atoms at once, from 4.5 Å into the Rh, where heights are negative, to 1.0 Å beyond the interface. The guest wasn't tried on the sites of the SiO2 or inside that, where it may lie lower. An optimiser of ours then relaxed on r²SCAN's forces the forms that might be lowest, and the forms and saddles of the lowest routes, aiming at 0.03 eV/Å, on 6 k-points and with a Gaussian smearing of 0.25 eV. Those runs had no spin. It passed by those of the host's hops that the potential, corrected by the case's DFT results, put about 0.3 eV or more under their route's top. For some lesser hop it found only a path that stays under the route's top, and no saddle. Hops in which atoms pass from site to site in a ring round the cell were left out. Each relaxed hop was traced from end to end, in steps that move no atom by more than about 1 Å, so a short one may have no points but its ends and its top. No frequencies were calculated. Each energy is a single point on 28 k-points, with a search for lower electronic states, extrapolated from a smearing of 0.15 eV. There the program solves a few k-points and interpolates to the rest, and the search's trials take a coarser mesh. The other methods are such single points on r²SCAN's deciding structures, on 28 k-points, scaled to their own volume of Rh: PBEsol (510 eV, lengths × 0.9943) and RPBE (510 eV, lengths × 1.0142). Lengths, charges and moments are r²SCAN's. A route is a chain of hops that carries Nb on without end, at least partly along the named direction, and its migration barrier is its highest point over that defect's lowest form. A guest and its vacancy or extra atom travel together, within about half the cell's width, so routes on which they part are left out. Each activation energy counts from the lowest state in its own cell, so where the interface binds the mover it can have a higher one than the crystal and still carry more. An activation energy adds the cost of forming that defect from the lowest state of Nb in the same cell, with the host's atoms taken from or given to the perfect crystal.", "known_errors": "In random cases without a gap, a second search, twice as hard and on another potential, changed the easiest direction's value by 0.03 eV on average (2% of the mean value), and by over 0.1 eV in 4 of 32, and the other direction's by 0.02 eV on average (1% of the mean value), and by over 0.1 eV in 3 of 32. In tests, mostly of metals' grain boundaries, a new search in a cell of about twice the area changed the easiest direction's value by 0.15 eV on average (8% of the mean value), and by over 0.1 eV in 7 of 12, and the other direction's by 0.13 eV on average (6% of the mean value), and by over 0.1 eV in 3 of 11. One ordered boundary or interface at 0 K isn't a real one, which is more disordered and has many routes.", "lab_check": "This sort missed its lab check, of activation energies along wires' interfaces. Differences between liners or caps were off by 0.39 eV, or 128% of their measured size. Real liners and caps are often amorphous, and ours are crystals.", "clean_interface": {"method": "r²SCAN", "surface_cells_of_wire_and_partner": [13, 4], "angle_between_their_shortest_lattice_vectors_deg": 13.9, "wire_strain_percent": 0, "partner_principal_strains_percent": [-1.5, -1.5], "wire_thickness_A": 14.8, "partner_thickness_A": 11.1, "wire_atoms_in_a_full_layer": 13, "wire_atoms_added_at_the_interface": 1, "wires_outer_layers": [{"atoms": 1, "spacing_from_the_partners_first_layer_A": -0.61}, {"atoms": 13, "spacing_from_the_partners_first_layer_A": 1.71}], "pairs_across_the_interface": {"Rh-O": {"shortest_A": 1.97, "within_2.5_A": {"pairs_per_nm2": 20.9, "mean_A": 2.13}}, "Rh-Si": {"shortest_A": 2.73, "within_3.04_A": {"pairs_per_nm2": 3.7, "mean_A": 2.9}}}, "work_of_parting_one_layer_within_the_wire_J_m2": 4.72, "found_by": "learned potentials' searches over translations and the number of the wire's atoms, with the lowest forms relaxed in r²SCAN. The orientation and termination were chosen, and the interface was kept sharp."}, "doubts": ["Some of these results are doubtful; see the notes after them."], "in_the_perfect_crystal": [{"defect": "Nb on a site", "searched": {"PET-MAD": {"starts": 5, "forms": 1}, "r²SCAN": {"forms": 1}}, "forms": [{"form": "A", "Nb": {"neighbours_A": {"Rh": [2.69, 2.69, 2.69, 2.69, 2.69, 2.69, 2.69, 2.69, 2.69, 2.69, 2.69, 2.69]}, "next_atom_beyond_those_A": 3.8, "Voronoi_volume_A3": 13.8, "from_the_nearest_Rh_site_A": 0.0, "Bader_charge_e": 1.52}, "over_the_lowest_form_eV": {"r²SCAN": 0.0}}], "lowest_form_over_the_lowest_state_of_Nb_here_eV": {"r²SCAN": 0.0, "PBEsol": 0.0, "RPBE": 0.0}}, {"defect": "Nb in place of Rh, with one Rh vacancy", "searched": {"PET-MAD": {"starts": 20, "forms": 7, "paths": 22}, "r²SCAN": {"forms": 5, "paths": 2, "further_tops_looked_at": 4}}, "forms": [{"form": "A", "Nb": {"neighbours_A": {"Rh": [2.67, 2.67, 2.67, 2.67, 2.69, 2.69, 2.7, 2.71, 2.71, 2.71, 2.71, 2.75]}, "next_atom_beyond_those_A": 3.76, "Voronoi_volume_A3": 13.8, "from_the_nearest_Rh_site_A": 0.05, "Bader_charge_e": 1.52}, "emptiest_Rh_site_before_it_was_emptied": {"neighbours_A": {"Rh": [2.69, 2.69, 2.69, 2.69, 2.69, 2.69, 2.69, 2.69, 2.69, 2.69, 2.69, 2.69]}, "next_atom_beyond_those_A": 3.8, "Voronoi_volume_A3": 13.7}, "nearest_atom_to_that_site_now_A": 2.62, "Nb_to_that_A": 5.32, "over_the_lowest_form_eV": {"r²SCAN": 0.0}}, {"form": "B", "Nb": {"neighbours_A": {"Rh": [2.69, 2.69, 2.69, 2.69, 2.69, 2.69, 2.69, 2.69, 2.69, 2.69, 2.69, 2.69]}, "next_atom_beyond_those_A": 3.79, "Voronoi_volume_A3": 13.8, "from_the_nearest_Rh_site_A": 0.0, "Bader_charge_e": 1.52}, "emptiest_Rh_site_before_it_was_emptied": {"neighbours_A": {"Rh": [2.69, 2.69, 2.69, 2.69, 2.69, 2.69, 2.69, 2.69, 2.69, 2.69, 2.69, 2.69]}, "next_atom_beyond_those_A": 3.8, "Voronoi_volume_A3": 13.7}, "nearest_atom_to_that_site_now_A": 2.62, "Nb_to_that_A": 7.11, "over_the_lowest_form_eV": {"r²SCAN": 0.07}}, {"form": "C", "Nb": {"neighbours_A": {"Rh": [2.63, 2.63, 2.63, 2.63, 2.69, 2.69, 2.74, 2.74, 2.74, 2.74, 2.76]}, "next_atom_beyond_those_A": 3.69, "Voronoi_volume_A3": 14.9, "from_the_nearest_Rh_site_A": 0.1, "Bader_charge_e": 1.51}, "emptiest_Rh_site_before_it_was_emptied": {"neighbours_A": {"Rh": [2.69, 2.69, 2.69, 2.69, 2.69, 2.69, 2.69, 2.69, 2.69, 2.69, 2.69, 2.69]}, "next_atom_beyond_those_A": 3.8, "Voronoi_volume_A3": 13.7}, "nearest_atom_to_that_site_now_A": 2.59, "Nb_to_that_A": 2.59, "over_the_lowest_form_eV": {"r²SCAN": 0.13}}, {"form": "D", "Nb": {"neighbours_A": {"Rh": [2.68, 2.68, 2.68, 2.68, 2.69, 2.69, 2.69, 2.69, 2.69, 2.69, 2.71, 2.71]}, "next_atom_beyond_those_A": 3.79, "Voronoi_volume_A3": 13.8, "from_the_nearest_Rh_site_A": 0.0, "Bader_charge_e": 1.51}, "emptiest_Rh_site_before_it_was_emptied": {"neighbours_A": {"Rh": [2.69, 2.69, 2.69, 2.69, 2.69, 2.69, 2.69, 2.69, 2.69, 2.69, 2.69, 2.69]}, "next_atom_beyond_those_A": 3.8, "Voronoi_volume_A3": 13.7}, "nearest_atom_to_that_site_now_A": 2.64, "Nb_to_that_A": 4.65, "over_the_lowest_form_eV": {"r²SCAN": 0.18}}], "lowest_form_over_the_lowest_state_of_Nb_here_eV": {"r²SCAN": 1.7, "PBEsol": 1.94, "RPBE": 1.6}, "main_hops": [{"hop": 1, "between_forms": ["C", "C"], "atoms_that_move_A": [["Nb", 2.48]], "Nb_at_the_top": {"neighbours_A": {"Rh": [2.44, 2.45, 2.45, 2.45]}, "next_atom_beyond_those_A": 2.93, "Voronoi_volume_A3": 17.2, "Bader_charge_e": 1.52}, "top_over_its_two_ends_eV": {"r²SCAN": [1.54, 1.54]}, "top_over_the_lowest_form_eV": {"r²SCAN": 1.66}}, {"hop": 2, "between_forms": ["C", "D"], "atoms_that_move_A": [["Rh", 2.61]], "Rh_at_the_top": {"neighbours_A": {"Rh": [2.46, 2.46, 2.47, 2.47, 2.88, 2.89, 2.91, 2.93]}, "next_atom_beyond_those_A": 3.46, "Voronoi_volume_A3": 17.2, "Bader_charge_e": 0.05}, "top_over_its_two_ends_eV": {"r²SCAN": [1.85, 1.8]}, "top_over_the_lowest_form_eV": {"r²SCAN": 1.98}}], "lowest_route_in_any_direction": {"hops_in_a_repeat": 7, "repeat_A": 2.69, "highest_hop": 2, "migration_barrier_eV": {"r²SCAN": 1.98, "PBEsol": 2.09, "RPBE": 1.83}}}, {"defect": "Nb as an interstitial, or on a site beside an interstitial Rh atom", "not_calculated": "The learned potential put this defect's forms, and any routes that it found, over 1 eV above another's."}], "at_the_interface": [{"defect": "Nb on a site", "searched": {"PET-MAD": {"starts": 42, "forms": 26}, "r²SCAN": {"forms": 3}}, "forms": [{"form": "A", "Nb": {"height_A": 1.18, "neighbours_A": {"O": [1.9, 1.92, 2.01, 2.31], "Rh": [2.29]}, "next_atom_beyond_those_A": 2.91, "Voronoi_volume_A3": 11.2, "from_the_nearest_Rh_site_A": 0.47, "Bader_charge_e": 2.31}, "host_atoms_well_off_their_sites": 4, "over_the_lowest_form_eV": {"r²SCAN": 0.0}}], "lowest_form_over_the_lowest_state_of_Nb_here_eV": {"r²SCAN": 0.0, "PBEsol": 0.0, "RPBE": 0.0}}, {"defect": "Nb in place of Rh, with one Rh vacancy", "searched": {"PET-MAD": {"starts": 292, "forms": 330, "paths": 328}, "r²SCAN": {"forms": 23, "paths": 11, "further_tops_looked_at": 11}}, "forms": [{"form": "A", "Nb": {"height_A": -0.53, "neighbours_A": {"O": [1.93, 2.03]}, "next_atom_beyond_those_A": 2.64, "Voronoi_volume_A3": 13.7, "from_the_nearest_Rh_site_A": 0.29, "Bader_charge_e": 1.94}, "emptiest_Rh_site_before_it_was_emptied": {"height_A": -1.0, "neighbours_A": {"O": [2.17]}, "next_atom_beyond_those_A": 2.61, "Voronoi_volume_A3": 13.4}, "nearest_atom_to_that_site_now_A": 2.51, "Nb_to_that_A": 2.53, "host_atoms_well_off_their_sites": 1, "over_the_lowest_form_eV": {"r²SCAN": 0.0}}, {"form": "B", "Nb": {"height_A": -0.56, "neighbours_A": {"O": [1.93, 2.04]}, "next_atom_beyond_those_A": 2.65, "Voronoi_volume_A3": 13.6, "from_the_nearest_Rh_site_A": 0.24, "Bader_charge_e": 1.93}, "emptiest_Rh_site_before_it_was_emptied": {"height_A": -1.0, "neighbours_A": {"O": [2.17]}, "next_atom_beyond_those_A": 2.61, "Voronoi_volume_A3": 13.4}, "nearest_atom_to_that_site_now_A": 2.49, "Nb_to_that_A": 2.59, "over_the_lowest_form_eV": {"r²SCAN": 0.06}}, {"form": "C", "Nb": {"height_A": -0.51, "neighbours_A": {"O": [1.93, 2.06]}, "next_atom_beyond_those_A": 2.57, "Voronoi_volume_A3": 13.9, "from_the_nearest_Rh_site_A": 0.61, "Bader_charge_e": 1.94}, "emptiest_Rh_site_before_it_was_emptied": {"height_A": -0.93, "neighbours_A": {"O": [2.0]}, "next_atom_beyond_those_A": 2.62, "Voronoi_volume_A3": 13.0}, "nearest_atom_to_that_site_now_A": 2.07, "Nb_to_that_A": 2.29, "over_the_lowest_form_eV": {"r²SCAN": 0.68}}, {"form": "D", "Nb": {"height_A": -0.8, "neighbours_A": {"O": [1.88]}, "next_atom_beyond_those_A": 2.62, "Voronoi_volume_A3": 14.3, "from_the_nearest_Rh_site_A": 0.13, "Bader_charge_e": 1.77}, "emptiest_Rh_site_before_it_was_emptied": {"height_A": -0.91, "neighbours_A": {"O": [2.27], "Rh": [2.61, 2.64, 2.65, 2.65, 2.69, 2.7, 2.74, 2.77, 2.79]}, "next_atom_beyond_those_A": 3.1, "Voronoi_volume_A3": 14.9}, "nearest_atom_to_that_site_now_A": 2.54, "Nb_to_that_A": 2.73, "host_atoms_well_off_their_sites": 1, "over_the_lowest_form_eV": {"r²SCAN": 0.85}}, {"form": "E", "Nb": {"height_A": -0.66, "neighbours_A": {"O": [1.97, 2.12]}, "next_atom_beyond_those_A": 2.63, "Voronoi_volume_A3": 13.1, "from_the_nearest_Rh_site_A": 0.29, "Bader_charge_e": 1.88}, "emptiest_Rh_site_before_it_was_emptied": {"height_A": -0.92, "neighbours_A": {"O": [2.01]}, "next_atom_beyond_those_A": 2.61, "Voronoi_volume_A3": 13.8}, "nearest_atom_to_that_site_now_A": 1.74, "Nb_to_that_A": 2.64, "over_the_lowest_form_eV": {"r²SCAN": 1.03}}, {"form": "F", "Nb": {"height_A": -0.81, "neighbours_A": {"O": [1.89]}, "next_atom_beyond_those_A": 2.62, "Voronoi_volume_A3": 14.4, "from_the_nearest_Rh_site_A": 0.13, "Bader_charge_e": 1.76}, "emptiest_Rh_site_before_it_was_emptied": {"height_A": -0.92, "neighbours_A": {"O": [2.2], "Rh": [2.63, 2.65, 2.66, 2.66, 2.69, 2.69, 2.7, 2.73, 2.77]}, "next_atom_beyond_those_A": 3.08, "Voronoi_volume_A3": 14.3}, "nearest_atom_to_that_site_now_A": 2.29, "Nb_to_that_A": 2.67, "host_atoms_well_off_their_sites": 1, "over_the_lowest_form_eV": {"r²SCAN": 1.31}}], "main_hops": [{"hop": 1, "between_forms": ["F", "C"], "atoms_that_move_A": [["Nb", 2.23], ["O", 1.04]], "Nb_at_the_top": {"height_A": -0.58, "neighbours_A": {"O": [1.87]}, "next_atom_beyond_those_A": 2.35, "Voronoi_volume_A3": 15.8, "Bader_charge_e": 1.84}, "top_over_its_two_ends_eV": {"r²SCAN": [0.95, 1.58]}, "top_over_the_lowest_form_eV": {"r²SCAN": 2.26}}, {"hop": 2, "between_forms": ["F", "D"], "atoms_that_move_A": [["Rh", 2.72]], "Rh_at_the_top": {"height_A": -0.96, "neighbours_A": {"O": [2.25], "Nb": [2.44], "Rh": [2.46, 2.51, 2.76, 2.83]}, "next_atom_beyond_those_A": 3.13, "Voronoi_volume_A3": 18.3, "Bader_charge_e": 0.04}, "top_over_its_two_ends_eV": {"r²SCAN": [1.22, 1.68]}, "top_over_the_lowest_form_eV": {"r²SCAN": 2.53}}, {"hop": 3, "between_forms": ["D", "E"], "atoms_that_move_A": [["Rh", 2.52], ["O", 1.15]], "Rh_at_the_top": {"height_A": -1.0, "neighbours_A": {"O": [2.02], "Nb": [2.42], "Rh": [2.45, 2.6, 2.71, 2.76]}, "next_atom_beyond_those_A": 3.1, "Voronoi_volume_A3": 16.8, "Bader_charge_e": 0.1}, "top_over_its_two_ends_eV": {"r²SCAN": [1.71, 1.52]}, "top_over_the_lowest_form_eV": {"r²SCAN": 2.55}}], "lowest_route_along_[-101]": {"hops_in_a_repeat": 24, "repeat_A": {"[-101]": 9.41, "[1-21]": 2.33}, "highest_hop": 3}, "lowest_route_along_[1-21]": {"hops_in_a_repeat": 24, "repeat_A": {"[-101]": 9.41, "[1-21]": 2.33}, "highest_hop": 3}}, {"defect": "Nb as an interstitial, or on a site beside an interstitial Rh atom", "searched": {"PET-MAD": {"starts": 315, "forms": 117, "paths": 498}, "r²SCAN": {"forms": 19, "paths": 15, "further_tops_looked_at": 38}}, "forms": [{"form": "A", "Nb": {"height_A": 1.16, "neighbours_A": {"O": [1.85, 1.98, 1.98, 2.25], "Rh": [2.26]}, "next_atom_beyond_those_A": 2.84, "Voronoi_volume_A3": 11.3, "from_the_nearest_Rh_site_A": 0.3, "Bader_charge_e": 2.35}, "Rh_atom_farthest_off_a_site": {"height_A": 1.0, "neighbours_A": {"O": [2.01, 2.03, 2.21]}, "next_atom_beyond_those_A": 2.45, "Voronoi_volume_A3": 12.8, "from_the_nearest_Rh_site_A": 2.25}, "Nb_to_that_A": 3.96, "host_atoms_well_off_their_sites": 3, "over_the_lowest_form_eV": {"r²SCAN": 0.0}}, {"form": "B", "Nb": {"height_A": 1.01, "neighbours_A": {"O": [1.89, 2.01, 2.16, 2.38], "Rh": [2.31]}, "next_atom_beyond_those_A": 2.6, "Voronoi_volume_A3": 11.6, "from_the_nearest_Rh_site_A": 2.28, "Bader_charge_e": 2.14}, "host_atoms_well_off_their_sites": 1, "over_the_lowest_form_eV": {"r²SCAN": 1.11}}, {"form": "C", "Nb": {"height_A": 0.81, "neighbours_A": {"O": [1.92, 1.95, 2.35], "Rh": [2.31, 2.4]}, "next_atom_beyond_those_A": 2.85, "Voronoi_volume_A3": 11.9, "from_the_nearest_Rh_site_A": 2.22, "Bader_charge_e": 2.02}, "host_atoms_well_off_their_sites": 2, "over_the_lowest_form_eV": {"r²SCAN": 1.32}}], "main_hops": [{"hop": 1, "between_forms": ["B", "C"], "atoms_that_move_A": [["Nb", 3.44], ["O", 0.99]], "Nb_at_the_top": {"height_A": 0.89, "neighbours_A": {"O": [1.86, 1.91, 2.35], "Rh": [2.22]}, "next_atom_beyond_those_A": 2.77, "Voronoi_volume_A3": 13.2, "Bader_charge_e": 2.07}, "top_over_its_two_ends_eV": {"r²SCAN": [1.09, 0.88]}, "top_over_the_lowest_form_eV": {"r²SCAN": 2.19}}], "lowest_route_along_[-101]": {"hops_in_a_repeat": 5, "repeat_A": {"[-101]": 2.69, "[1-21]": 9.31}, "highest_hop": 1, "migration_barrier_eV": {"r²SCAN": 2.19, "PBEsol": 2.05, "RPBE": 2.15}}, "lowest_route_along_[1-21]": {"hops_in_a_repeat": 5, "repeat_A": {"[-101]": 2.69, "[1-21]": 9.31}, "highest_hop": 1, "migration_barrier_eV": {"r²SCAN": 2.19, "PBEsol": 2.05, "RPBE": 2.15}}}], "result": {"in the perfect crystal": {"carried_in_r²SCAN_by": "Nb in place of Rh, with one Rh vacancy", "activation_energy_eV": {"r²SCAN": 3.68, "PBEsol": 4.03, "RPBE": 3.43}}, "along [-101]": {"carried_in_r²SCAN_by": "Nb as an interstitial, or on a site beside an interstitial Rh atom", "activation_energy_eV": {"r²SCAN": 3.22, "PBEsol": 3.33, "RPBE": 3.36}}, "along [1-21]": {"carried_in_r²SCAN_by": "Nb as an interstitial, or on a site beside an interstitial Rh atom", "activation_energy_eV": {"r²SCAN": 3.22, "PBEsol": 3.33, "RPBE": 3.36}}, "segregation_energy_eV_negative_if_bound": {"r²SCAN": -2.46, "PBEsol": -2.29, "RPBE": -2.55}, "easiest_top_over_the_lowest_state_in_the_perfect_crystal_eV": {"r²SCAN": 0.76, "PBEsol": 1.04, "RPBE": 0.8}, "easiest_direction_less_the_perfect_crystal_eV": {"r²SCAN": -0.46, "PBEsol": -0.69, "RPBE": -0.07}, "agreement": "The methods agree on the sign. In r²SCAN, PBEsol and RPBE the activation energy is lower along the interface. They span 0.62 eV, or 90% of the largest.", "with_the_segregation_energy_counted": {"about": "That difference plus the segregation energy is the change in the activation energy of the flux of Nb, while it's dilute and in equilibrium with the perfect crystal. A strongly bound one soon fills its sites, and then gains less.", "easiest_direction_less_the_perfect_crystal_eV": {"r²SCAN": -2.92, "PBEsol": -2.99, "RPBE": -2.63}, "agreement": "The methods agree on the sign. In r²SCAN, PBEsol and RPBE that flux has a lower activation energy along the interface. They span 0.36 eV, or 12% of the largest."}, "log10_rates": {"about": "The common logarithm of (kT/h) exp(−E/kT), per second, with that activation energy as E. The prefactor is assumed, and entropies and correlation are left out, so it may be off by a few powers of ten.", "at_100_C": {"easiest direction": {"r²SCAN": -30.6, "PBEsol": -32.1, "RPBE": -32.5, "spread": 1.9}, "perfect crystal": {"r²SCAN": -36.8, "PBEsol": -41.5, "RPBE": -33.4, "spread": 8.1}}, "at_400_C": {"easiest direction": {"r²SCAN": -11.0, "PBEsol": -11.8, "RPBE": -12.0, "spread": 1.0}, "perfect crystal": {"r²SCAN": -14.4, "PBEsol": -17.0, "RPBE": -12.5, "spread": 4.5}}}}, "structures": {"of": "Nb as an interstitial, or on a site beside an interstitial Rh atom, at the interface, relaxed in r²SCAN", "cell_A": [[9.4058, 2.3273, 0.0], [-6.7184, 6.982, 0.0], [1.2485, 0.1723, 25.9086]], "interface_at_z_A": 12.95, "symbols": "Si Si Si Si O O O O O O O O Rh Rh Rh Rh Rh Rh Rh Rh Rh Rh Rh Rh Rh O O O O O O O O Si Si Si Si O O O O O O O O Si Si Si Si O O O O O O O O Si Si Si Si O O O O O O O O Si Si Si Si O O O O O O O O Rh Rh Rh Rh Rh Rh Rh Rh Rh Rh Rh Rh Rh Rh Rh Rh Rh Rh Rh Rh Rh Rh Rh Rh Rh Rh Rh Rh Rh Rh Rh Rh Rh Rh Rh Rh Rh Rh Rh Rh Rh Rh Rh Rh Rh Rh Rh Rh Rh Rh Rh Rh Rh Rh Rh Rh Rh Rh Rh Rh Rh Rh Rh Rh Rh Rh Rh Rh Rh Rh Rh Rh Rh Rh Rh Rh Rh Rh Rh Nb", "lowest_form_A": [[6.76, 2.8, 22.11], [3.54, 5.82, 22.06], [2.09, 1.31, 22.21], [-1.37, 5.14, 22.06], [6.55, 1.61, 23.21], [3.37, 4.38, 22.75], [-4.51, 6.91, 23.08], [-1.42, 3.8, 22.94], [-1.53, 6.42, 23.09], [1.36, 2.38, 23.24], [3.61, 6.9, 23.31], [6.4, 4.16, 22.87], [-2.98, 6.44, 24.56], [2.43, 1.87, 24.94], [1.06, 4.14, 24.84], [-0.33, 6.39, 24.82], [5.12, 1.81, 24.82], [3.71, 4.15, 24.73], [2.33, 6.46, 24.86], [1.05, 8.77, 24.84], [6.4, 4.16, 24.82], [5.03, 6.44, 24.83], [3.72, 8.83, 24.82], [-0.25, 1.8, 24.83], [-1.66, 4.07, 24.86], [5.54, 1.22, 14.58], [1.86, 3.97, 14.1], [9.41, 1.62, 14.02], [5.65, 5.95, 13.79], [0.48, 6.2, 14.17], [4.2, 3.12, 13.54], [-3.38, 6.13, 14.6], [8.01, 3.94, 14.06], [1.5, 5.25, 15.0], [4.54, 2.46, 14.96], [-3.41, 4.56, 15.03], [8.86, 2.81, 14.9], [5.48, 3.34, 15.94], [2.84, 6.02, 15.41], [0.68, 1.44, 15.58], [-1.72, 4.61, 15.41], [0.67, 4.83, 16.35], [3.28, 1.82, 15.73], [5.22, 6.45, 16.36], [7.98, 2.36, 16.17], [6.58, 2.62, 16.9], [3.69, 6.08, 16.77], [1.97, 1.47, 16.58], [-0.85, 4.6, 16.84], [-0.68, 8.15, 17.33], [3.52, 4.67, 17.52], [-4.74, 7.02, 17.32], [-1.12, 3.16, 17.45], [-1.37, 5.75, 17.84], [1.84, 2.6, 17.72], [3.13, 7.24, 17.73], [6.73, 3.54, 18.2], [-0.98, 7.17, 18.55], [2.59, 3.79, 18.51], [3.79, 8.54, 18.43], [7.37, 4.92, 18.67], [-2.2, 7.78, 19.4], [1.42, 4.67, 19.18], [9.3, 2.42, 19.04], [6.21, 5.96, 19.0], [0.33, 7.0, 19.48], [3.56, 3.23, 19.65], [4.77, 8.07, 19.61], [-1.08, 2.36, 19.94], [1.07, 5.8, 20.28], [4.36, 2.06, 20.41], [5.69, 6.9, 20.21], [9.11, 3.33, 20.37], [5.82, 2.59, 20.81], [2.39, 6.31, 21.02], [1.2, 1.31, 20.87], [-2.46, 5.28, 20.89], [0.09, 5.19, 21.38], [3.59, 1.64, 21.74], [4.91, 5.97, 21.24], [8.29, 2.64, 21.56], [-2.93, 5.53, 1.03], [2.5, 0.88, 1.03], [1.15, 3.22, 1.1], [-0.23, 5.52, 1.02], [-1.55, 7.84, 1.1], [3.82, 3.21, 1.02], [2.47, 5.53, 1.1], [1.15, 7.87, 1.03], [6.51, 3.22, 1.02], [5.13, 5.53, 1.04], [3.83, 7.86, 1.04], [-0.2, 0.86, 1.09], [-1.57, 3.21, 1.09], [-1.58, 4.74, 3.24], [-2.9, 7.07, 3.26], [2.47, 2.42, 3.23], [1.12, 4.75, 3.25], [-0.23, 7.07, 3.23], [5.16, 2.42, 3.25], [3.81, 4.74, 3.23], [2.46, 7.07, 3.26], [7.84, 2.41, 3.22], [6.5, 4.74, 3.24], [-4.26, 4.76, 3.21], [-5.6, 7.07, 3.23], [-0.22, 2.42, 3.24], [-0.23, 3.98, 5.41], [-1.58, 6.3, 5.42], [3.8, 1.65, 5.43], [2.46, 3.98, 5.42], [1.12, 6.31, 5.43], [6.49, 1.66, 5.42], [5.14, 3.98, 5.42], [3.8, 6.3, 5.43], [2.46, 8.63, 5.43], [7.83, 3.98, 5.42], [-2.93, 3.97, 5.41], [-4.27, 6.3, 5.42], [1.11, 1.65, 5.43], [1.1, 3.22, 7.61], [-0.24, 5.55, 7.59], [-1.59, 7.86, 7.62], [3.78, 3.22, 7.62], [2.45, 5.54, 7.63], [1.12, 7.87, 7.61], [6.48, 3.21, 7.61], [5.14, 5.54, 7.6], [3.79, 7.86, 7.61], [-0.24, 0.88, 7.62], [-1.58, 3.2, 7.59], [-2.94, 5.54, 7.59], [2.43, 0.89, 7.6], [2.42, 2.46, 9.78], [1.08, 4.77, 9.79], [-0.24, 7.1, 9.74], [5.13, 2.44, 9.75], [3.76, 4.77, 9.8], [2.43, 7.09, 9.85], [7.82, 2.43, 9.81], [6.46, 4.74, 9.81], [5.12, 7.1, 9.77], [-5.64, 7.09, 9.81], [-0.27, 2.43, 9.76], [-1.64, 4.74, 9.73], [-2.97, 7.13, 9.77], [3.77, 1.69, 11.94], [2.38, 4.05, 11.98], [1.08, 6.35, 11.98], [6.47, 1.66, 11.9], [5.15, 3.98, 11.9], [3.79, 6.35, 11.95], [2.46, 8.64, 12.01], [7.79, 3.96, 11.99], [-2.95, 3.97, 11.94], [-4.29, 6.36, 11.94], [1.1, 1.68, 11.92], [-0.29, 4.03, 11.86], [-1.64, 6.31, 11.86], [0.19, 2.86, 13.96], [-1.48, 6.44, 14.11]], "top_of_the_easiest_route_A": [[6.76, 2.8, 22.11], [3.54, 5.82, 22.06], [2.09, 1.31, 22.21], [-1.37, 5.14, 22.06], [6.55, 1.61, 23.21], [3.37, 4.38, 22.75], [-4.51, 6.91, 23.08], [-1.42, 3.8, 22.94], [-1.53, 6.42, 23.09], [1.36, 2.38, 23.24], [3.61, 6.9, 23.31], [6.4, 4.16, 22.87], [-2.98, 6.44, 24.56], [2.43, 1.87, 24.94], [1.06, 4.14, 24.84], [-0.33, 6.39, 24.82], [5.12, 1.81, 24.82], [3.71, 4.15, 24.73], [2.33, 6.46, 24.86], [1.05, 8.77, 24.84], [6.4, 4.16, 24.82], [5.03, 6.44, 24.83], [3.72, 8.83, 24.82], [-0.25, 1.8, 24.83], [-1.66, 4.07, 24.86], [4.53, 1.56, 13.84], [0.3, 4.75, 14.16], [9.49, 1.78, 14.02], [5.54, 5.82, 13.61], [-0.04, 7.37, 14.66], [3.53, 3.7, 14.94], [-3.9, 6.1, 14.16], [8.19, 4.13, 14.02], [0.57, 6.03, 15.2], [4.43, 2.4, 15.23], [-3.74, 4.59, 14.79], [9.11, 3.1, 14.86], [5.82, 2.95, 15.75], [2.23, 5.98, 15.33], [1.06, 1.61, 15.4], [-2.23, 4.81, 15.5], [0.14, 5.32, 16.58], [3.61, 1.46, 16.26], [4.72, 6.43, 16.0], [8.36, 2.6, 16.23], [6.89, 2.49, 16.86], [3.29, 6.05, 16.61], [2.04, 1.38, 16.69], [-1.35, 4.81, 16.91], [-0.28, 8.01, 17.39], [3.3, 4.66, 17.41], [-4.94, 6.92, 17.32], [-1.3, 3.3, 17.42], [-1.83, 5.91, 17.99], [1.8, 2.54, 17.8], [2.87, 7.2, 17.66], [6.73, 3.49, 18.11], [-1.05, 7.23, 18.58], [2.48, 3.81, 18.52], [3.64, 8.41, 18.42], [7.33, 4.88, 18.63], [-2.24, 8.08, 19.25], [1.3, 4.68, 19.16], [9.2, 2.3, 19.11], [6.12, 5.85, 19.03], [0.11, 6.93, 19.66], [3.51, 3.44, 19.7], [4.68, 7.94, 19.54], [-1.06, 2.32, 19.86], [1.01, 5.77, 20.32], [4.33, 2.23, 20.39], [5.68, 6.87, 20.2], [9.1, 3.31, 20.37], [5.81, 2.68, 20.81], [2.38, 6.28, 21.0], [1.19, 1.27, 20.86], [-2.45, 5.28, 20.86], [0.13, 5.12, 21.48], [3.57, 1.68, 21.7], [4.94, 5.99, 21.3], [8.29, 2.66, 21.59], [-2.9, 5.52, 1.04], [2.53, 0.87, 1.03], [1.18, 3.21, 1.1], [-0.19, 5.52, 1.02], [-1.52, 7.84, 1.1], [3.85, 3.2, 1.03], [2.51, 5.52, 1.1], [1.18, 7.87, 1.03], [6.54, 3.21, 1.03], [5.16, 5.53, 1.03], [3.87, 7.86, 1.05], [-0.17, 0.85, 1.09], [-1.53, 3.2, 1.09], [-1.5, 4.73, 3.25], [-2.83, 7.06, 3.25], [2.54, 2.4, 3.23], [1.2, 4.74, 3.24], [-0.15, 7.06, 3.23], [5.23, 2.4, 3.25], [3.88, 4.73, 3.24], [2.54, 7.06, 3.27], [7.91, 2.4, 3.23], [6.58, 4.73, 3.24], [-4.18, 4.74, 3.22], [-5.52, 7.06, 3.23], [-0.15, 2.41, 3.25], [-0.13, 3.96, 5.42], [-1.47, 6.28, 5.43], [3.91, 1.63, 5.44], [2.56, 3.95, 5.42], [1.22, 6.3, 5.42], [6.59, 1.64, 5.43], [5.25, 3.96, 5.42], [3.91, 6.29, 5.43], [2.56, 8.62, 5.44], [7.94, 3.96, 5.43], [-2.81, 3.96, 5.42], [-4.16, 6.28, 5.42], [1.22, 1.62, 5.43], [1.23, 3.19, 7.6], [-0.1, 5.54, 7.59], [-1.44, 7.85, 7.63], [3.93, 3.18, 7.61], [2.59, 5.52, 7.62], [1.25, 7.85, 7.62], [6.63, 3.19, 7.63], [5.3, 5.53, 7.56], [3.92, 7.84, 7.65], [-0.1, 0.86, 7.64], [-1.43, 3.19, 7.64], [-2.78, 5.51, 7.61], [2.58, 0.84, 7.6], [2.61, 2.35, 9.72], [1.24, 4.76, 9.73], [-0.08, 7.06, 9.79], [5.31, 2.43, 9.8], [4.01, 4.78, 9.69], [2.64, 7.06, 9.88], [8.01, 2.4, 9.85], [6.68, 4.74, 9.78], [5.31, 7.08, 9.78], [-5.45, 7.05, 9.84], [-0.07, 2.42, 9.85], [-1.43, 4.74, 9.81], [-2.77, 7.05, 9.79], [3.98, 1.66, 11.9], [1.31, 6.31, 11.96], [6.67, 1.62, 11.96], [5.36, 3.95, 11.9], [3.99, 6.29, 12.01], [2.65, 8.64, 12.05], [8.03, 3.98, 12.04], [-2.73, 3.97, 11.92], [-4.11, 6.31, 12.03], [1.33, 1.7, 11.97], [-0.08, 3.98, 12.0], [-1.42, 6.29, 11.96], [-1.98, 6.68, 14.43], [2.71, 3.94, 11.72], [2.1, 4.17, 13.84]]}, "notes_on_the_results": {"doubts": ["For Nb as an interstitial, or on a site beside an interstitial Rh atom, at the interface: in this narrow cell it can travel through its periodic image, by a closed row of displaced atoms or by leaving a part of itself behind, which is no lone defect's route. Such forms, and the hops whose proposed paths do so, were set aside, though one such form lies 0.26 eV lower in r²SCAN, at the relaxations' settings. ", "For Nb as an interstitial, or on a site beside an interstitial Rh atom, at the interface: the host can rebuild around it into a structure that is 0.18 eV lower in r²SCAN, at the relaxations' settings. That was set aside, so its forms here are only metastable, and a route through rebuilt ones might have a lower top."]}, "run_times": ["search for forms and paths on the learned potential PET-MAD, 44 runs (107 to 161 atoms): 2 to 3,971 s each on 8 vCPUs (AMD EPYC, AMD EPYC 9755, Intel Xeon).", "search for forms and paths on the learned potential PET-MAD, 5 runs (159 to 161 atoms): 1 to 9,515 s each on 16 vCPUs (AMD EPYC, AMD EPYC 9755).", "force constants on the learned potential PET-MAD, from which DFT's optimiser starts, 31 runs (159 to 161 atoms): 52 to 291 s each on 8 vCPUs (AMD EPYC, AMD EPYC 9755, Intel Xeon).", "r²SCAN relaxations of forms, paths and saddles in the DFT code, 46 runs (159 to 161 atoms): 13 to 361 s each on one H100.", "r²SCAN single point, with a search for lower electronic states, in the DFT code, 22 runs (107 to 161 atoms): 40 to 98 s each on one H100.", "PBEsol stresses of the perfect crystal, for its lattice, in the DFT code (1 atoms): 6 s on 16 vCPUs (AMD EPYC).", "PBEsol single point, with a search for lower electronic states, in the DFT code, 11 runs (107 to 161 atoms): 22 to 39 s each on one H100.", "RPBE stresses of the perfect crystal, for its lattice, in the DFT code (1 atoms): 5 s on 16 vCPUs (AMD EPYC).", "RPBE single point, with a search for lower electronic states, in the DFT code, 10 runs (107 to 161 atoms): 24 to 39 s each on one H100.", "RPBE single point, with a search for lower electronic states, in the DFT code (160 atoms): 27 s on one H200.", "r²SCAN relaxations of forms, paths and saddles in the DFT code, 7 runs (107 to 108 atoms): 297 to 773 s each on 8 vCPUs (AMD EPYC 9755, Intel Xeon, Intel Xeon 6975P-C).", "r²SCAN single point, with a search for lower electronic states, in the DFT code (108 atoms): 37 s on one H200."]}